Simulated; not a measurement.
{"formula": "Au4Ga3Sn3", "space_group": "P3m1", "property": "optical response and colour of a metal", "method": {"name": "r²SCAN", "program": "dft", "known_error": "In our tests on 21 metals, its reflectance near 633 nm missed the measured one by 4 percentage points in the median, but by 19 to 28 in copper, TiN and AuAl₂, and in an earlier test by 38 in VN."}, "notes": ["The spectrum is that of independent particles, without local fields or spin–orbit coupling. The free electrons' damping isn't calculated, but taken as 0.1 eV. The transitions between bands are smeared by 0.1 eV, and their lifetimes, which would smooth peaks and dips, are left out.", "A reflectance is a flat surface's at normal incidence, and the colour is that of its mirror reflection in daylight. They and ε are means over polarisations. The film is free-standing and has that mean ε, and the sunlight is AM1.5G. The sphere is far smaller than the wavelength, and a value for a range is a mean over photon energy.", "r²SCAN puts the filled d bands of Au too high, so any transitions from them begin too low, in a true metal by some tenths of an eV.", "The lowest plasmon is taken as the first energy at which ε₁ rises through zero with an ε₂ under 2, or under 5 if that zero is sharp. The strongest peak of energy loss can lie far higher. Over 8 eV ε₁ often grazes zero, so the plasmon can be many eV wide, and another zero could have counted. Its energy hasn't been tested against measurement."], "values": {"unscreened_plasma_energy_of_free_electrons_eV": 5.76, "least_unscreened_plasma_energy_over_polarisations_eV": 4.93, "polarisation_of_plasmon_and_onset": "across c", "lowest_plasmon_eV": 13.26, "interband_onset_eV": null, "reflectance_percent": {"450 nm": 77, "550 nm": 77, "633 nm": 77, "650 nm": 76}, "permittivity_at_633_nm": {"ε1": -24, "ε2": 31}, "interband_ε2": {"0.5 eV": 101, "0.75 eV": 55, "1 eV": 40, "1.25 eV": 43, "1.5 eV": 48, "2 eV": 29, "3 eV": 9.6, "5 eV": 4.4}, "plasmonic_quality_−ε1/ε2_at_633_nm": 0.77, "colour_CIELAB": {"L*": 90, "a*": 0, "b*": 0, "C*": 1}, "sunlight_absorbed_by_an_opaque_piece_percent": 24, "daylight_through_a_10_nm_film_percent": 14, "width_of_hyperbolic_range_eV": 0.0, "absorption_of_a_small_sphere_in_water_um2_per_um3": {"400 to 700 nm": 8.9, "700 to 1350 nm": 2.7}, "mean_interband_ε2_from_800_to_2500_nm": 52}, "structure": {"cell": {"a": 4.367, "c": 13.01}, "sites": [["Au", "1a", 0, 0, 0], ["Au", "1a", 0, 0, 0.224], ["Au", "1b", "1/3", "2/3", 0.4887], ["Au", "1b", "1/3", "2/3", 0.7097], ["Ga", "1a", 0, 0, 0.4224], ["Ga", "1a", 0, 0, 0.7786], ["Ga", "1b", "1/3", "2/3", 0.2909], ["Sn", "1b", "1/3", "2/3", 0.9191], ["Sn", "1c", "2/3", "1/3", 0.1194], ["Sn", "1c", "2/3", "1/3", 0.5967]], "relaxed_in": "r²SCAN", "starting_structure": "a calculated one, made by putting other elements into a structure from the Materials Project or the Crystallography Open Database and relaxing it with the learned potential PET-OMat"}, "ground_state": {"method": "r²SCAN", "program": "dft", "energy_above_hull_meV_per_atom": 15, "magnetic_order": "none"}, "notes_on_the_results": {"notes": ["The free electrons' plasma energy is 5.76 eV (6.1 across c and 4.9 along c). The plasmon is given for light polarised across c, where the crystal conducts best. With the transitions between bands, the lowest plasmon lies at 13.26 eV, where that polarisation's ε₁ rises through zero and ε₂, with the free electrons' part, is 0.94.", "For light polarised across c, the ε₂ of the transitions between bands is already over 1 at 0.3 eV, the lowest energy that is looked at, so no onset is given. A clear window, in which it stays under 1 just above the plasmon, is looked for only where the plasmon lies under 5 eV.", "At 633 nm, depending on the polarisation, it reflects 79% across c and 72% along c, a contrast of 7 points.", "The absorption of a small sphere of it in water has no strong, clear peak between 0.5 and 5 eV, but rises to 118 μm² per μm³ by 5 eV. The sphere's plasmon needs ε₁ near −3.5 and a small ε₂.", "From 0.98 eV to 1.40 eV, ε₁ is negative for one polarisation and positive for another. But to count as hyperbolic it has to be larger in size than ε₂ in both, and no such range is 0.05 eV wide. Within that stretch it comes nearest at 1.14 eV, where ε is −28 + 41i across c and 7.2 + 49i along c."]}, "run_times": {"this_property": ["r²SCAN single point with independent-particle optics (10 atoms, 400 k-points, 142 bands, k·p interpolation between the k-points): 2.4 min on 4 vCPUs (AMD EPYC)."]}}